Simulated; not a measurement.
{"formula": "Bi2B8O15", "space_group": "P2_1", "property": "dielectric response", "method": {"name": "r²SCAN perturbation theory, at 0 K", "program": "dft", "known_error": "In our tests of r²SCAN on salts of Pb or Bi, without spin–orbit coupling, the static permittivity was typically 17% from the measured one and up to 68% (12 crystals), and no electronic permittivity under 10 was compared with a measurement."}, "notes": ["r²SCAN can greatly overstate the polar distortion of a salt of Pb or Bi, and the frequencies and the static permittivity may then be well off.", "The indices and the reflectance, at normal incidence, hold well below the gap and above the vibrations, and the polarisability is by Clausius and Mossotti's relation. A single permittivity is a mean over directions, and the single index and the reflectance follow from the mean electronic permittivity. The principal indices are listed lowest first, and the birefringence is their spread.", "Tensors have x along a and y in the plane of a and b, and a Born tensor is that of the atom at its site's listed position, with a row for each direction of the field. An element's sites are numbered in the structure's order.", "The listed frequencies are harmonic, at Γ and transverse, with each degenerate set given once. Stability away from Γ wasn't calculated.", "The static permittivity is for a cell that keeps its shape, so it leaves out any part from a piezoelectric strain.", "The remaining notes are on the crystal's structure and ground state.", "With spin–orbit coupling a gap in r²SCAN is usually too narrow, so it needn't be nearer the real one than the gap without."], "caution": "Some of these results are doubtful; see the notes after them.", "structure": {"cell": {"a": 4.324, "b": 22.235, "c": 6.489, "beta": 105.02}, "sites": [["Bi", "2a", 0.112, 0, 0.3948], ["Bi", "2a", 0.3243, 0.1366, 0.165], ["B", "2a", 0.0442, 0.3204, 0.2809], ["B", "2a", 0.0658, 0.2944, 0.9301], ["B", "2a", 0.072, 0.1385, 0.5827], ["B", "2a", 0.1153, 0.2513, 0.588], ["B", "2a", 0.1876, 0.8861, 0.0107], ["B", "2a", 0.216, 0.4979, 0.2349], ["B", "2a", 0.349, 0.6354, 0.2017], ["B", "2a", 0.3632, 0.9958, 0.9821], ["O", "2a", 0.0867, 0.3063, 0.4884], ["O", "2a", 0.0995, 0.096, 0.4169], ["O", "2a", 0.1048, 0.1987, 0.4852], ["O", "2a", 0.1109, 0.0021, 0.7825], ["O", "2a", 0.1124, 0.8441, 0.1482], ["O", "2a", 0.1177, 0.8723, 0.7951], ["O", "2a", 0.1543, 0.2522, 0.8064], ["O", "2a", 0.1601, 0.2838, 0.1468], ["O", "2a", 0.1728, 0.641, 0.9963], ["O", "2a", 0.2435, 0.6344, 0.3805], ["O", "2a", 0.3251, 0.1304, 0.7819], ["O", "2a", 0.3209, 0.4971, 0.0551], ["O", "2a", 0.3242, 0.9378, 0.0918], ["O", "2a", 0.3392, 0.0405, 0.1433], ["O", "2a", 0.3933, 0.4944, 0.4403]], "relaxed_in": "r²SCAN", "starting_structure": "a calculated one from the Materials Project"}, "values": {"static_permittivity": 7.09, "electronic_permittivity": 2.92, "ionic_permittivity": 4.17, "refractive_index": 1.71, "principal_refractive_indices": [1.651, 1.685, 1.791], "birefringence": 0.14, "reflectance_below_the_gap": 0.069, "electronic_polarisability_Å3_per_formula_unit": 28.1, "static_permittivity_tensor": [[6.96, 0, -2.01], [0, 4.88, 0], [-2.01, 0, 9.44]], "electronic_permittivity_tensor": [[2.9, 0, -0.14], [0, 2.72, 0], [-0.14, 0, 3.15]], "born_charges_e": [{"site": "Bi1", "mean": 3.88, "tensor": [[4.42, 0, -0.37], [-0.07, 2.8, -0.05], [-0.39, -0.1, 4.4]]}, {"site": "Bi2", "mean": 3.91, "tensor": [[4.45, 0.01, -0.38], [-0.07, 2.98, -0.21], [-0.38, -0.25, 4.31]]}, {"site": "B1", "mean": 2.25, "tensor": [[1.19, -0.43, -0.41], [-0.77, 2.57, -0.84], [-0.4, -0.35, 3.0]]}, {"site": "B2", "mean": 2.22, "tensor": [[1.26, -0.71, -0.33], [-1.06, 2.73, 0.11], [-0.44, 0.55, 2.69]]}, {"site": "B3", "mean": 2.71, "tensor": [[2.74, -0.21, -0.12], [-0.1, 2.34, 0.22], [-0.01, 0.32, 3.06]]}, {"site": "B4", "mean": 2.39, "tensor": [[0.8, 0.05, -0.49], [-0.15, 3.36, 0.46], [-0.28, -0.38, 3.0]]}, {"site": "B5", "mean": 2.23, "tensor": [[1.05, 0.53, -0.1], [1.05, 3.42, 0.56], [-0.05, 0.21, 2.21]]}, {"site": "B6", "mean": 2.22, "tensor": [[2.67, -0.12, 0.14], [-0.01, 0.77, 0.2], [-0.28, -0.05, 3.22]]}, {"site": "B7", "mean": 2.19, "tensor": [[2.71, -0.19, 0.13], [-0.06, 0.7, 0.09], [-0.32, -0.17, 3.16]]}, {"site": "B8", "mean": 2.73, "tensor": [[2.83, -0.07, -0.18], [0, 2.35, 0.16], [0, 0.32, 3.01]]}, {"site": "O1", "mean": -1.63, "tensor": [[-0.57, -0.14, 0.31], [0.01, -1.94, 1.02], [0.17, 0.93, -2.37]]}, {"site": "O2", "mean": -1.95, "tensor": [[-1.48, 0.12, 0.66], [-0.02, -2.16, -0.33], [0.69, -0.25, -2.21]]}, {"site": "O3", "mean": -1.81, "tensor": [[-0.96, 0.07, 0.24], [0.16, -2.92, -0.5], [0.29, -0.12, -1.55]]}, {"site": "O4", "mean": -1.94, "tensor": [[-2.49, -0.05, -0.24], [0.02, -0.75, 0.19], [-0.48, 0.03, -2.59]]}, {"site": "O5", "mean": -1.49, "tensor": [[-0.89, -0.62, 0.13], [-0.99, -2.43, 0.16], [0.2, 0.29, -1.16]]}, {"site": "O6", "mean": -1.51, "tensor": [[-0.69, -0.24, 0.01], [-0.55, -2.04, -0.88], [-0.09, -0.58, -1.81]]}, {"site": "O7", "mean": -1.66, "tensor": [[-0.8, 0.34, 0.58], [0.44, -1.68, -0.74], [0.52, -0.64, -2.49]]}, {"site": "O8", "mean": -1.48, "tensor": [[-0.81, 0.29, 0.39], [0.5, -1.41, -0.12], [0.44, -0.22, -2.22]]}, {"site": "O9", "mean": -1.95, "tensor": [[-2.76, 0.09, -0.82], [-0.08, -0.63, -0.15], [-0.57, 0.1, -2.45]]}, {"site": "O10", "mean": -1.78, "tensor": [[-2.38, 0.02, 0.59], [0.12, -0.74, -0.07], [0.82, 0.07, -2.22]]}, {"site": "O11", "mean": -1.94, "tensor": [[-2.51, -0.03, -0.26], [0.05, -0.74, 0.18], [-0.45, 0, -2.58]]}, {"site": "O12", "mean": -1.81, "tensor": [[-2.43, -0.01, 0.59], [0.08, -0.76, -0.09], [0.8, 0.04, -2.24]]}, {"site": "O13", "mean": -1.87, "tensor": [[-1.13, -0.31, 0.13], [-0.49, -3.0, -0.52], [0.17, -0.18, -1.48]]}, {"site": "O14", "mean": -1.96, "tensor": [[-1.5, 0.1, 0.63], [-0.01, -2.24, -0.37], [0.67, -0.24, -2.15]]}, {"site": "O15", "mean": -1.95, "tensor": [[-2.71, 0.04, -0.85], [-0.12, -0.59, -0.19], [-0.62, 0.04, -2.54]]}], "infrared_active_frequencies_cm-1": [16, 29, 29, 35, 47, 50, 55, 62, 65, 72, 74, 86, 87, 102, 109, 116, 120, 125, 129, 139, 140, 145, 151, 155, 158, 167, 169, 170, 172, 178, 183, 185, 186, 192, 193, 197, 199, 211, 213, 225, 227, 232, 243, 317, 320, 325, 329, 342, 343, 366, 372, 377, 382, 396, 398, 402, 404, 419, 421, 441, 447, 466, 470, 516, 521, 537, 549, 582, 587, 596, 603, 611, 644, 645, 659, 664, 667, 670, 674, 677, 678, 680, 685, 686, 688, 688, 695, 697, 701, 702, 708, 712, 723, 723, 733, 738, 756, 759, 804, 805, 834, 860, 895, 905, 929, 949, 956, 966, 970, 972, 977, 983, 985, 989, 991, 999, 1062, 1064, 1082, 1083, 1092, 1093, 1213, 1213, 1244, 1244, 1252, 1253, 1259, 1259, 1368, 1368, 1380, 1381, 1385, 1393, 1398, 1398, 1404, 1408, 1438, 1471, 1474, 1523, 1540, 1555], "permittivity_that_each_adds": [0.01, 0.0, 0.02, 0.0, 0.0, 0.06, 0.05, 0.3, 0.0, 0.0, 0.17, 0.15, 0.0, 0.01, 0.0, 0.0, 0.04, 0.06, 0.04, 0.04, 0.04, 0.08, 0.0, 0.08, 0.02, 0.0, 0.04, 0.06, 0.22, 0.02, 0.42, 0.01, 0.0, 0.11, 0.01, 0.59, 0.0, 0.07, 0.02, 0.06, 0.01, 0.0, 0.0, 0.02, 0.0, 0.0, 0.0, 0.0, 0.0, 0.0, 0.0, 0.0, 0.0, 0.03, 0.0, 0.0, 0.02, 0.0, 0.01, 0.03, 0.0, 0.0, 0.0, 0.0, 0.0, 0.02, 0.01, 0.0, 0.05, 0.0, 0.01, 0.0, 0.0, 0.0, 0.02, 0.0, 0.0, 0.0, 0.0, 0.0, 0.01, 0.0, 0.0, 0.0, 0.0, 0.0, 0.01, 0.0, 0.05, 0.0, 0.0, 0.01, 0.01, 0.02, 0.0, 0.0, 0.01, 0.0, 0.0, 0.0, 0.09, 0.0, 0.08, 0.0, 0.09, 0.0, 0.0, 0.01, 0.0, 0.01, 0.05, 0.01, 0.0, 0.05, 0.0, 0.04, 0.0, 0.0, 0.02, 0.0, 0.0, 0.0, 0.0, 0.01, 0.0, 0.07, 0.0, 0.02, 0.12, 0.0, 0.01, 0.0, 0.0, 0.01, 0.0, 0.07, 0.0, 0.0, 0.02, 0.01, 0.07, 0.02, 0.01, 0.01, 0.0, 0.0], "other_optical_frequencies_cm-1": [615], "highest_polar_longitudinal_frequency_cm-1": 1558}, "ground_state": {"method": "r²SCAN", "program": "dft", "energy_above_hull_meV_per_atom": 10, "magnetic_order": "none"}, "notes_on_the_results": {"notes": ["Of the 4.17 that the ions add to the mean permittivity, 0.59 comes from the vibration at 197 cm⁻¹ (kinetic energy 70% O, 16% Bi and 13% B) and 0.42 from that at 183 cm⁻¹ (66% O, 19% Bi and 15% B). The lowest vibration that adds 0.1 or more is at 62 cm⁻¹ (53% Bi, 35% O and 13% B), and adds 0.30. The polar vibrations' mean frequency, weighted by what each adds and taken over inverse squares, is 136 cm⁻¹. That leaves out those under 55 cm⁻¹, which together add only 0.09.", "The lowest optical vibration's kinetic energy is 66% Bi and 26% O, and the highest one's 65% B and 35% O.", "The lowest frequency is too near zero to tell whether the crystal would distort, since for such a vibration a real one under 20 cm⁻¹ can't be told from an imaginary one.", "The remaining notes are on the crystal's structure and ground state.", "The ground state's band edges weren't searched for again with spin–orbit coupling, so its gap with that may be too wide.", "Without spin–orbit coupling, a wide gap in r²SCAN of an oxide of Bi is typically within about 10% of the measured edge of absorption."]}, "run_times": {"this_property": ["r²SCAN DFPT Γ-point phonons, permittivity and Born charges with their ground state (50 atoms, 21 k-points, further k-points of its own for the field's response): 6.7 min on 16 vCPUs (AMD EPYC)."]}}